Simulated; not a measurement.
{"formula": "MgIn5Sn4", "space_group": "P4/mmm", "property": "electric field gradients and quadrupole couplings", "method": {"name": "r²SCAN", "program": "dft", "known_error": "In our tests on 74 crystals, 83 quadrupole couplings of various elements lay typically 10% from the measured ones, and within 25% four times in five, though small ones can be far off."}, "notes": ["Spin–orbit coupling is left out, which can move the gradients at and beside In and Sn. In our tests it moved some heavy elements' by next to nothing, and Bi's in Bi₂Se₃ by over half.", "The remaining notes are on the crystal's structure and ground state.", "r²SCAN puts grey tin, the reference for Sn, about 0.1 eV per atom too far below white tin, the metal (against the real difference in Mehl et al., arXiv:2010.07168). So a metal's formation energy can be about 0.1 eV too high for each Sn atom, as our fit to measured intermetallics also finds, with a wide scatter. That changes its energy above the hull only where elemental Sn is a competing phase."], "caution": "Some of these results are doubtful; see the notes after them.", "structure": {"cell": {"a": 4.044, "c": 16.038}, "sites": [["Mg", "1a", 0, 0, 0], ["In", "1d", 0.5, 0.5, 0.5], ["In", "2h", 0.5, 0.5, 0.0979], ["In", "2h", 0.5, 0.5, 0.2968], ["Sn", "2g", 0, 0, 0.1905], ["Sn", "2g", 0, 0, 0.3936]], "relaxed_in": "r²SCAN", "starting_structure": "a calculated one from the Alexandria database"}, "values": {"sites": null}, "ground_state": {"method": "r²SCAN", "program": "dft", "energy_above_hull_meV_per_atom": 124, "magnetic_order": "none"}, "notes_on_the_results": {"notes": ["The gradients are for atoms at rest. Vzz is the tensor's principal value of largest size, in 10²¹ V/m², and η its asymmetry. C_Q is the size of eQVzz/h, for ¹¹⁵In, which has spin 9/2 and Q = +772 mb (Stone, IAEA, INDC(NDS)-0833, 2021). A site's number counts its element's sites in the structure's order. None is given as a value, since a gradient at In didn't settle.", "The gradient at In1 didn't settle, since its Vzz of about +0.27 changes by 0.27 on a coarser mesh of k-points.", "At In2, Vzz = −0.61 along c (towards a neighbouring In) and η = 0, so ¹¹⁵In has C_Q = 11.3 MHz and its highest NQR line at 1.89 MHz. A coarser mesh of k-points changes it by 8%.", "At In3, Vzz = −1.32 along c (towards a neighbouring In) and η = 0, so ¹¹⁵In has C_Q = 24.7 MHz and its highest NQR line at 4.12 MHz. A coarser mesh of k-points changes it by 22%.", "By Löwdin's projections, In2's p orbital along the axis of Vzz holds 0.72 electrons, and the two across it 0.71 each on average; In3's p orbital along the axis of Vzz holds 0.60 electrons, and the two across it 0.56 each on average. These counts move charge from anions to cations, so they compare only between sites with like neighbours, and to about 0.03 electron. In our tests an imbalance of under 0.2 electron followed the gradient poorly.", "Vzz at other sites: Mg −0.74, Sn1 −4.98, Sn2 +3.00.", "At another element's site that isn't called unsure, a coarser mesh of k-points may change the gradient by up to a quarter, or by 0.04 × 10²¹ V/m² where it is small."]}, "run_times": {"this_property": ["r²SCAN single point with electric field gradients, 2 runs (10 atoms): 10 s (726 k-points) and 14 s (1,536 k-points) on 16 vCPUs (AMD EPYC).", "r²SCAN single point (10 atoms, 324 k-points): 23 s on 4 vCPUs (AMD EPYC).", "Together these used 7.9 vCPU-minutes."]}}